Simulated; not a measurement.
{"formula": "Sr3RhZn3", "space_group": "C2/m", "property": "relaxed structure and formation energy", "method": {"name": "r²SCAN", "program": "dft", "known_error": "On alloys and other crystals with few anions or none in our tests, it missed measured formation enthalpies by 0.05 eV per atom and volumes by 1.5% on average. Its competing phases and elements may have used any of our builds. Put on one zero, their energies agreed within 0.13 meV per atom in nine of ten, but about one magnetic run in fifty ended in another state."}, "notes": ["A learned potential took the relaxation's first steps, and DFT finished it. No distortion of lower symmetry was looked for, except any that an order of spins or orbitals brings, so the crystal may be unstable against one.", "The hull is built from a list of measured and predicted phases of these elements, in the same method. Most of those were relaxed by a learned potential and then loosely by DFT, which in a few left the potential's cell as it was.", "In our tests the cohesive energies of 22 transition metals missed by 0.4 eV per atom on average, and a compound carries its elements' errors in proportion.", "The states at the Fermi level are averaged over about 0.1 eV.", "A label such as Sr1 counts that element's sites, in the structure's order.", "The formation energy is relative to fcc Sr (ferromagnetic in r²SCAN, unlike the real metal; the moments lower that metal by about 8 meV per Sr atom), fcc Rh and hcp Zn.", "Our list of phases has no other structure of this formula, so none was compared."], "structure": {"cell": {"a": 11.523, "b": 4.384, "c": 15.761, "beta": 107.49}, "sites": [["Sr", "4i", 0.0247, 0, 0.391], ["Sr", "4i", 0.1073, 0, 0.9213], ["Sr", "4i", 0.2544, 0, 0.2445], ["Rh", "4i", 0.275, 0, 0.6148], ["Zn", "4i", 0.3117, 0, 0.462], ["Zn", "4i", 0.4042, 0, 0.9192], ["Zn", "4i", 0.4425, 0, 0.7614]], "relaxed_in": "r²SCAN", "before_relaxation": {"source": "a calculated one from the Alexandria database", "space_group": "C2/m", "cell": {"a": 11.611, "b": 4.402, "c": 15.889, "beta": 107.7}, "sites": [["Sr", "4i", 0.0248, 0, 0.3907], ["Sr", "4i", 0.1079, 0, 0.9208], ["Sr", "4i", 0.2521, 0, 0.244], ["Rh", "4i", 0.2748, 0, 0.6164], ["Zn", "4i", 0.3148, 0, 0.4625], ["Zn", "4i", 0.4018, 0, 0.9201], ["Zn", "4i", 0.4487, 0, 0.7616]]}}, "values": {"formation_energy_eV_per_atom": -0.299, "energy_above_hull_meV_per_atom": 20, "cohesive_energy_eV_per_atom": 2.48, "band_gap_eV": 0.0, "states_at_fermi_level_per_eV_per_atom": 0.62, "unenhanced_sommerfeld_coefficient_mJ_per_K2_per_mol_of_atoms": 1.47, "density_g_per_cm3": 4.91, "volume_Å3_per_atom": 27.12, "magnetic_order": "none", "dimensions_of_bonding": 3, "is_polar": false, "nearest_neighbours_Å": {"Rh–Zn": 2.53, "Zn–Zn": 2.65, "Sr–Zn": 3.14}, "neighbours": {"Sr1": "7 Zn at 3.16 to 3.71 Å, 4 Rh (2 at 3.20, 1 at 3.43 and 1 at 3.83 Å) and 4 Sr (1 at 3.65, 2 at 3.94 and 1 at 4.00 Å)", "Sr2": "7 Zn at 3.20 to 3.45 Å and 6 Sr at 4.00 to 4.20 Å", "Sr3": "6 Zn at 3.14 to 3.52 Å, 2 Rh at 3.21 Å and 6 Sr at 3.94 to 4.20 Å", "Rh": "4 Zn (1 at 2.53, 2 at 2.56 and 1 at 2.57 Å) and 5 Sr (2 at 3.20, 2 at 3.21 and 1 at 3.43 Å)", "Zn1": "3 Rh (2 at 2.56 and 1 at 2.57 Å), 2 Zn at 3.05 Å and 6 Sr at 3.16 to 3.71 Å", "Zn2": "2 Zn at 2.65 and 2.83 Å (123° apart) and 7 Sr at 3.20 to 3.46 Å", "Zn3": "1 Rh at 2.53 Å, 1 Zn at 2.65 Å (Rh–Zn–Zn 124°) and 7 Sr at 3.14 to 3.52 Å"}, "lowest_mixture_of_other_formulas": [{"formula": "Sr2RhZn", "space_group": "R3m", "share_of_atoms": 0.571, "formation_energy_eV_per_atom": -0.373, "structure_is_from": "Alexandria"}, {"formula": "SrZn2", "space_group": "Imma", "share_of_atoms": 0.429, "formation_energy_eV_per_atom": -0.246, "structure_is_from": "the Materials Project"}], "energy_above_that_mixture_meV_per_atom": 20}, "notes_on_the_results": {"notes": ["The relaxed crystal is itself among the listed phases, one from Alexandria.", "No lower state came from starting with parallel spins."]}, "run_times": {"relaxation_and_ground_state": ["The learned potential PET-MAD, first guess at the structure, which DFT may not use (14 atoms): 13 s on 4 vCPUs (Intel Xeon).", "r²SCAN single point, 5 runs (14 atoms): from 14 s (108 k-points, light settings) to 1.7 min (108 k-points, spin-polarised, light settings) on 4 vCPUs (Intel Xeon), summing to 4.8 min.", "r²SCAN relaxation (14 atoms, 120 k-points, 5 steps): 40 s on 4 vCPUs (AMD EPYC).", "r²SCAN relaxation (14 atoms, 288 k-points, 4 steps): 39 s on 16 vCPUs (AMD EPYC).", "r²SCAN single point with band energies (14 atoms, 120 k-points, bands at 215 k-points): 34 s on 16 vCPUs (Intel Xeon).", "Together these used 42 vCPU-minutes."]}}